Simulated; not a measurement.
{"formula": "Cu2CdGeSeS3", "space_group": "Cm", "property": "self-trapping of a carrier as a small polaron", "of": {"carrier": "hole"}, "method": {"name": "r²SCAN supercell at one k-point, searched from several distortions in PBEsol, with the carrier's self-interaction avoided by taking its energy from an orbital of the distorted, neutral cell and its forces from a run with a twentieth of it", "program": "VASP 6.6.1, with our DFT code for the permittivities", "known_error": "In 34 cases in oxides and halides, of which only three were free holes, it agreed with measurement on whether a carrier traps itself."}, "notes": ["A starting distortion around a single atom was calculated for Cu, S and Se, and for no other element.", "Only a few of the crystal's bonds and sites were distorted, so a trap elsewhere isn't ruled out.", "The remaining notes are on the crystal's structure and ground state.", "r²SCAN puts Cu's and Ag's filled d levels too high, so such a compound's gap is typically 0.6 to 1.1 eV too narrow, and can close."], "structure": {"cell": {"a": 7.872, "b": 7.862, "c": 6.581, "beta": 126.17}, "sites": [["Cu", "4b", 0, 0.2353, 0], ["Cd", "2a", 0.4909, 0, 0.4775], ["Ge", "2a", 0.9838, 0, 0.4829], ["Se", "2a", 0.3571, 0, 0.762], ["S", "2a", 0.8914, 0, 0.7488], ["S", "4b", 0.3561, 0.2743, 0.2184]], "relaxed_in": "r²SCAN", "starting_structure": "a calculated one from the Open Quantum Materials Database"}, "values": {"trapping_energy_eV": 0.0}, "ground_state": {"method": "r²SCAN", "program": "our DFT code", "energy_above_hull_meV_per_atom": 14, "magnetic_order": "none"}, "notes_on_the_results": {"notes": ["The supercell has 48 atoms, and its images lie 10.3 Å apart. In that cell, at one mean-value k-point, away from Γ, VASP relaxed seven starting distortions with PBEsol, in which none bound the hole, and then the likeliest of them with r²SCAN. In r²SCAN, at that k-point, the undistorted cell's highest filled orbital is 65% on Cu, 21% on S and 11% on Se, counting only what lies within spheres about the atoms.", "No self-trapped hole was found. From the likeliest starting structure it spread too far to count as localised in both functionals, even when the forces that it exerts on the atoms were artificially increased. So the trapping energy is given as 0. A large polaron, wider than the cell, isn't ruled out."]}, "run_times": {"this_property": ["Our DFT code, r²SCAN single point (8 atoms, 60 k-points): 10 s on 4 vCPUs (Intel Xeon 6975P-C).", "Our DFT code, r²SCAN DFPT Γ-point phonons, permittivity and Born charges with their ground state (8 atoms, 245 k-points, further k-points of its own for the field's response): 5.5 min on 4 vCPUs (AMD EPYC 9R45)."]}}